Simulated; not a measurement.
{"layers_of": "NH", "formula": "HN", "series": "Only the coverage changes.", "face": "Mo₃Si(110)", "about": "Part of a network of reactions for the thermal atomic layer deposition of Mo3Si on itself. The slab was cut from the crystal at rev-vdW-DF2's lattice (a = 4.891 Å), and is 6.7 Å thick, with its lowest 44% of atoms held and Si outermost. In rev-vdW-DF2 it had the lowest surface energy of 15 endings of 5 low-index faces that aren't polar, each in its smallest cell, at chemical potentials midway between those of the film's equilibria with its two neighbouring solids. In rev-vdW-DF2's tests of this slab with Cl, CO and an adatom, a finer k-mesh than the energies' moved an energy of adsorption by up to 0.008 eV (0.5%), a wider cell (where the site was the same) by 0.005 eV (0.3%), and more held layers by 0.05 eV (3.1%), where the percentages are of those energies' mean size.", "method": "Plane-wave PAW DFT in our DFT code. rev-vdW-DF2 made the structures and vibrations, from starts that learned potentials proposed, and r²SCAN+rVV10, optB88-vdW and RPBE are single points on those structures. optB88-vdW is close kin to rev-vdW-DF2, so their agreement shows little. RPBE has no dispersion, so it binds large fragments too weakly, to the slab and to each other. A star marks what is adsorbed. Energies are electronic, with no zero-point energy unless they say so. PET-MAD ran with D3 dispersion. The slab is Mo48Si24, with its lowest 32 atoms held, in a cell of 1.35 nm² by 22.5 Å, with a dipole correction. Its k-mesh is 2×2 shifted for structures and 3×3 shifted for energies, which are extrapolated from a Gaussian smearing of 0.2 eV. Each energy had a search for lower electronic states. rev-vdW-DF2's also tested for a magnet, and the other methods have spin only where it found one. Each layer is the lowest that was found with every copy whole and touching the slab, and with no atom of the slab over about 1.8 Å from its site. It has to repeat with the cell, so an order that doesn't fit is missed. Copies may not come within bonding distance, of about 1.25 single bonds, except by metal, Si or B atoms, or as bare P. Nothing here tests a layer against breaking up, or against a compound of the film.", "known_errors": ["Against 9 binding energies of H, O and small molecules on Ru, Rh and Ir, derived from measurements, the mean absolute error was 0.33 eV (29% of the mean size) in rev-vdW-DF2, 0.49 (43%) in r²SCAN+rVV10, 0.33 (29%) in optB88-vdW and 0.29 (25%) in RPBE. In rev-vdW-DF2, all of them were too strong. RPBE's error is mostly that of NH₃ and two alkanes, which it binds too weakly or not at all. In rev-vdW-DF2, 7 differences between them of over 0.2 eV (0.61 on average) were 25% off, and 100% had the right sign. So rev-vdW-DF2 missed our pass mark (0.2 eV and 25%, with differences under 50% off and 85% right in sign). Trends between faces are barely tested. No measured case had a halogen, a precursor or a large ligand, or was on Mo or a compound.", "Against the 7 densest layers seen in vacuum on Ru and Rh, the mean absolute error was 0.10 of a layer (17% of the mean size) in rev-vdW-DF2, 0.14 (23%) in r²SCAN+rVV10, 0.10 (17%) in optB88-vdW and 0.08 (14%) in RPBE. Ours end where one more molecule binds by under 30 kT, partly at assumed temperatures, and Cl's and Br's were 56% and 31% too dense in rev-vdW-DF2, though slow sticking may limit the measured ones. Against 2 measured falls of binding with coverage on Ru, the mean absolute error was 0.18 eV (41% of the mean size) in rev-vdW-DF2, 0.15 (34%) in r²SCAN+rVV10, 0.18 (40%) in optB88-vdW and 0.07 (16%) in RPBE. So rev-vdW-DF2 met our pass mark (20% in the layers, and 0.2 eV and 50% in the falls). No measured case was of a large ligand, or on Mo or a compound.", "For 42 random fragments and faces, a search twice as long from another seed differed by 0.010 eV a copy on average over 216 counts (4% of their mean change with coverage), and 0.24 at worst, where no atom of the slab had moved by over 0.8 Å. Where one had, it was 0.037 eV a copy on average over 69 counts (11% of their mean change with coverage), and 0.23 at worst.", "In 54 random cases with no spin in the narrower cells, VASP's r²SCAN+rVV10 gave the changes in a copy's mean energy with coverage within 0.011 eV of this program's on average (2.4% of their mean size), and 0.05 eV at worst."], "search": "At each count the learned potential PET-MAD began 64 to 128 relaxations, of ordered and random arrangements and of changes to the lowest. Another learned potential also ranked the lowest, with short anneals. DFT relaxed up to 4 of each count, and a lower one may exist.", "reaction": "NH3(g) → NH* + H2(g)", "how_to_read": "A further copy's energy is the mean for those added since the row before. Structures have z from the clean slab's highest atom. Distances between copies leave out H. Only the last listed copy vibrates, with everything else still, and it needn't be a typical one.", "clean_face_in_rev-vdW-DF2": {"sides_Å": [[11.98, 0.0], [-3.99, 11.3]], "repeats_of_its_smallest_cell": 4, "work_function_eV": 4.7, "highest_atoms_Å": "Mo 9.42 0.62 -2.37; Mo 5.43 3.44 -2.37; Mo -2.56 9.09 -2.37; Mo 1.44 6.27 -2.37; Mo 6.55 0.79 -2.37; Mo 2.56 3.61 -2.37; Mo 6.55 9.26 -2.37; Mo -1.44 6.44 -2.37; Mo 3.99 7.77 -1.53; Mo 0.00 10.59 -1.53; Mo 7.99 4.94 -1.53; Mo 0.00 2.12 -1.53; Mo 2.00 9.18 -1.52; Mo 2.00 0.71 -1.53; Mo 5.99 6.35 -1.53; Mo 9.98 3.53 -1.53; Mo 4.45 10.52 -0.58; Mo 4.45 2.05 -0.58; Mo 8.44 7.70 -0.58; Mo 0.45 4.88 -0.58; Mo 7.53 2.18 -0.58; Mo 3.54 5.01 -0.58; Mo 7.53 10.66 -0.58; Mo -0.45 7.83 -0.58; Si 6.04 0.06 0.00; Si 2.04 2.89 0.00; Si 6.04 8.54 0.00; Si -1.95 5.71 0.00; Si 1.95 7.00 0.00; Si -2.04 9.82 0.00; Si 5.94 4.17 0.00; Si 9.94 1.35 0.00"}, "layers": [{"copies": 1, "per_nm²": 0.7, "each_further_copy_eV": {"rev-vdW-DF2": -0.38, "r²SCAN+rVV10": -0.28, "optB88-vdW": -0.42, "RPBE": 0.12, "range": "0.54 eV, 180% of their mean size (0.14 eV without RPBE)", "signs": "differ, but only by RPBE's"}, "in_rev-vdW-DF2": {"copies_by_their_bonds": {"N to 2 Mo and 1 Si": 1}, "bonds_to_the_slab_Å": {"N–Mo": "2.15 to 2.25", "N–Si": "1.76"}, "mean_bader_charge_e": -1.21, "work_function_eV": 4.49, "largest_move_of_a_slab_atom_Å": 0.19, "the_last_copy's_wavenumbers_cm-1": "297 402 622 636 763 3437", "structure_Å": "N 10.05 0.02 0.91; H 10.03 -0.15 1.92"}}, {"copies": 4, "per_nm²": 3.0, "each_further_copy_eV": {"rev-vdW-DF2": -0.46, "r²SCAN+rVV10": -0.43, "optB88-vdW": -0.49, "RPBE": 0.07, "range": "0.56 eV, 154% of their mean size (0.06 eV without RPBE)", "signs": "differ, but only by RPBE's"}, "mean_of_all_copies_eV": {"rev-vdW-DF2": -0.44, "r²SCAN+rVV10": -0.39, "optB88-vdW": -0.48, "RPBE": 0.09}, "in_rev-vdW-DF2": {"copies_by_their_bonds": {"N to 2 Mo and 1 Si": 4}, "bonds_to_the_slab_Å": {"N–Mo": "2.09 to 2.31", "N–Si": "1.72 to 1.76"}, "to_the_nearest_other_copy_Å": "2.78 to 2.98", "mean_bader_charge_e": -1.22, "work_function_eV": 3.95, "largest_move_of_a_slab_atom_Å": 0.22, "the_last_copy's_wavenumbers_cm-1": "293 458 648 671 832 3399", "structure_Å": "N -1.85 8.48 0.90; H -1.81 8.28 1.90; N 9.90 -0.08 0.93; H 9.92 -0.28 1.93; N 7.32 8.81 0.92; H 7.49 8.87 1.92; N 9.14 2.77 0.52; H 9.22 3.40 1.31"}}, {"copies": 8, "per_nm²": 5.9, "each_further_copy_eV": {"rev-vdW-DF2": -0.46, "r²SCAN+rVV10": -0.43, "optB88-vdW": -0.5, "RPBE": 0.08, "range": "0.58 eV, 158% of their mean size (0.07 eV without RPBE)", "signs": "differ, but only by RPBE's"}, "mean_of_all_copies_eV": {"rev-vdW-DF2": -0.45, "r²SCAN+rVV10": -0.41, "optB88-vdW": -0.49, "RPBE": 0.09}, "in_rev-vdW-DF2": {"copies_by_their_bonds": {"N to 2 Mo and 1 Si": 8}, "bonds_to_the_slab_Å": {"N–Mo": "2.12 to 2.23", "N–Si": "1.75"}, "to_the_nearest_other_copy_Å": "2.76", "mean_bader_charge_e": -1.22, "work_function_eV": 3.01, "largest_move_of_a_slab_atom_Å": 0.24, "the_last_copy's_wavenumbers_cm-1": "338 466 644 661 797 3408", "structure_Å": "N 6.02 11.36 0.87; H 6.03 11.14 1.87; N 3.28 3.25 0.87; H 3.49 3.31 1.87; N 6.02 2.89 0.87; H 6.03 2.67 1.87; N 2.03 5.71 0.88; H 2.03 5.49 1.87; N 7.27 8.89 0.88; H 7.48 8.96 1.87; N -1.97 8.54 0.87; H -1.96 8.32 1.87; N -0.71 6.07 0.87; H -0.51 6.13 1.87; N 7.27 0.42 0.87; H 7.48 0.49 1.87"}}, {"copies": 12, "per_nm²": 8.9, "each_further_copy_eV": {"rev-vdW-DF2": -0.18, "r²SCAN+rVV10": -0.19, "optB88-vdW": -0.22, "RPBE": 0.39, "range": "0.61 eV, 249% of their mean size (0.04 eV without RPBE)", "signs": "differ, but only by RPBE's"}, "mean_of_all_copies_eV": {"rev-vdW-DF2": -0.36, "r²SCAN+rVV10": -0.34, "optB88-vdW": -0.4, "RPBE": 0.19}, "in_rev-vdW-DF2": {"copies_by_their_bonds": {"N to 2 Mo and 1 Si": 12}, "bonds_to_the_slab_Å": {"N–Mo": "2.11 to 2.27", "N–Si": "1.71 to 1.77"}, "to_the_nearest_other_copy_Å": "2.74 to 3.08", "mean_bader_charge_e": -1.25, "work_function_eV": 2.66, "largest_move_of_a_slab_atom_Å": 0.34, "the_last_copy's_wavenumbers_cm-1": "311 464 673 691 749 3437", "structure_Å": "N 8.63 1.08 0.96; H 8.42 1.05 1.96; N 8.67 9.44 0.92; H 8.47 9.35 1.91; N -0.39 1.16 0.55; H 0.15 1.36 1.39; N 6.71 7.10 0.51; H 6.66 6.53 1.36; N 3.59 6.87 0.53; H 4.12 7.05 1.39; N 5.85 1.35 0.91; H 5.81 1.54 1.91; N -2.09 6.95 0.91; H -2.10 7.15 1.91; N 2.79 1.44 0.53; H 2.82 0.92 1.41; N 7.37 4.01 0.56; H 7.84 4.18 1.45; N 0.64 6.70 0.95; H 0.41 6.66 1.94; N 2.06 4.32 0.94; H 2.08 4.54 1.94; N 5.95 9.96 0.92; H 6.01 10.19 1.91"}}, {"copies": 16, "per_nm²": 11.8, "mean_of_all_copies_eV": {"rev-vdW-DF2": -0.33, "r²SCAN+rVV10": -0.3, "optB88-vdW": -0.38, "RPBE": 0.22}, "in_rev-vdW-DF2": {"copies_by_their_bonds": {"N to 2 Mo and 1 Si": 12, "N to 2 Si": 2, "N to 1 Mo and 1 Si": 2}, "bonds_to_the_slab_Å": {"N–Mo": "2.08 to 2.24", "N–Si": "1.68 to 1.82"}, "to_the_nearest_other_copy_Å": "2.51 to 2.92", "mean_bader_charge_e": -1.27, "work_function_eV": 3.18, "largest_move_of_a_slab_atom_Å": 1.1, "the_last_copy_is_bonded": "N to 2 Mo and 1 Si", "the_last_copy's_wavenumbers_cm-1": "389 437 660 726 893 3318", "structure_Å": "N 0.60 6.54 0.90; H 0.11 6.48 1.80; N 3.34 6.90 0.45; H 3.99 7.14 1.21; N 0.57 2.95 0.43; H 0.10 2.54 1.25; N 5.45 5.45 0.43; H 5.41 6.10 1.22; N 3.47 3.40 0.93; H 3.68 3.42 1.93; N -1.47 4.41 0.46; H -1.37 3.75 1.23; N 6.14 2.73 0.86; H 6.15 2.26 1.77; N 1.56 0.14 0.37; H 1.25 0.64 1.21; N 1.90 9.10 1.71; H 1.68 9.09 2.71; N -2.18 7.03 0.89; H -2.31 7.51 1.79; N 10.90 0.59 1.23; H 10.35 -0.05 1.82; N 5.22 9.44 1.16; H 4.50 9.08 1.79; N 7.94 4.89 1.73; H 8.00 4.72 2.73; N 7.32 0.25 0.89; H 7.83 0.24 1.78; N 8.32 9.26 0.89; H 7.92 9.21 1.84; N 4.54 0.20 0.49; H 3.79 0.06 1.17"}}, {"copies": 18, "per_nm²": 13.3, "mean_of_all_copies_eV": {"rev-vdW-DF2": -0.24, "r²SCAN+rVV10": -0.23, "optB88-vdW": -0.3, "RPBE": 0.31}, "in_rev-vdW-DF2": {"copies_by_their_bonds": {"N to 2 Mo and 1 Si": 12, "N to 1 Mo and 1 Si": 3, "N to 2 Si": 2, "N to 2 Mo and 2 Si": 1}, "bonds_to_the_slab_Å": {"N–Mo": "2.08 to 2.37", "N–Si": "1.69 to 2.00"}, "to_the_nearest_other_copy_Å": "2.56 to 2.91", "mean_bader_charge_e": -1.27, "work_function_eV": 3.17, "largest_move_of_a_slab_atom_Å": 1.07, "the_last_copy_is_bonded": "N to 2 Mo and 1 Si", "the_last_copy's_wavenumbers_cm-1": "452 495 722 797 997 3262", "structure_Å": "N -1.30 4.40 0.54; H -1.27 3.68 1.27; N 7.52 0.34 0.90; H 8.12 0.34 1.73; N 7.99 4.86 1.71; H 8.02 4.75 2.72; N 6.10 2.77 0.88; H 6.18 2.29 1.78; N 10.62 0.57 1.23; H 11.31 0.97 1.88; N 5.14 9.27 1.09; H 5.53 9.94 1.77; N -2.11 6.97 0.81; H -2.19 7.48 1.70; N 5.42 5.50 0.51; H 5.40 6.17 1.28; N 1.38 0.17 0.38; H 1.62 0.73 1.21; N 0.66 6.71 0.92; H 0.17 6.66 1.82; N 4.77 0.19 0.46; H 4.10 0.29 1.24; N 2.32 4.69 0.98; H 2.35 5.14 1.90; N 1.93 9.19 1.75; H 2.38 9.11 2.67; N 3.31 2.04 1.46; H 3.83 2.58 2.17; N 8.04 9.13 0.83; H 7.91 9.10 1.85; N 3.44 7.12 0.36; H 4.14 7.49 1.04; N -0.77 9.40 0.56; H -0.24 9.55 1.42; N 0.70 2.83 0.24; H 0.15 2.61 1.08"}}, {"copies": 19, "per_nm²": 14.0, "mean_of_all_copies_eV": {"rev-vdW-DF2": -0.21, "r²SCAN+rVV10": -0.19, "optB88-vdW": -0.26, "RPBE": 0.36}, "in_rev-vdW-DF2": {"copies_by_their_bonds": {"N to 2 Mo and 1 Si": 14, "N to 1 Mo and 1 Si": 3, "N to 2 Si": 2}, "bonds_to_the_slab_Å": {"N–Mo": "2.05 to 2.25", "N–Si": "1.69 to 1.78"}, "to_the_nearest_other_copy_Å": "2.52 to 2.95", "mean_bader_charge_e": -1.25, "work_function_eV": 3.2, "largest_move_of_a_slab_atom_Å": 1.07, "the_last_copy_is_bonded": "N to 2 Mo and 1 Si", "the_last_copy's_wavenumbers_cm-1": "483 530 706 857 928 3337", "structure_Å": "N 4.56 0.06 0.38; H 3.89 0.22 1.15; N -2.10 7.00 0.90; H -2.22 7.47 1.79; N 0.63 6.72 0.88; H 0.17 6.62 1.78; N 1.99 9.16 1.75; H 1.58 9.16 2.68; N 1.70 0.10 0.28; H 1.56 0.65 1.13; N 8.54 9.23 0.88; H 8.15 9.10 1.82; N 3.35 2.07 1.40; H 3.86 2.66 2.08; N 3.42 7.07 0.38; H 4.07 7.25 1.16; N 7.28 0.37 0.83; H 7.85 0.40 1.68; N 11.11 0.41 1.30; H 10.59 -0.24 1.91; N 6.04 2.73 0.91; H 6.14 2.21 1.79; N 2.26 4.66 0.94; H 2.31 5.11 1.86; N -1.27 4.46 0.57; H -1.17 3.77 1.32; N 0.65 2.77 0.28; H 0.14 2.47 1.12; N 5.08 9.66 1.24; H 4.32 9.30 1.83; N 7.96 4.88 1.69; H 7.97 4.82 2.71; N 5.28 5.30 0.53; H 5.19 5.94 1.33; N 9.14 2.43 0.51; H 9.07 2.92 1.41; N 6.76 7.34 0.49; H 6.87 6.83 1.38"}}, {"copies": 20, "per_nm²": 14.8, "mean_of_all_copies_eV": {"rev-vdW-DF2": -0.19, "r²SCAN+rVV10": -0.18, "optB88-vdW": -0.25, "RPBE": 0.37}, "in_rev-vdW-DF2": {"copies_by_their_bonds": {"N to 2 Mo and 1 Si": 15, "N to 2 Si": 2, "N to 1 Mo and 1 Si": 2, "N to 1 Si": 1}, "bonds_to_the_slab_Å": {"N–Mo": "2.06 to 2.23", "N–Si": "1.64 to 1.79"}, "to_the_nearest_other_copy_Å": "2.48 to 2.95", "mean_bader_charge_e": -1.25, "work_function_eV": 3.73, "largest_move_of_a_slab_atom_Å": 1.44, "the_last_copy_is_bonded": "N to 2 Mo and 1 Si", "the_last_copy's_wavenumbers_cm-1": "428 509 663 948 1018 3137", "structure_Å": "N 0.68 6.61 0.87; H 0.20 6.54 1.77; N 3.40 6.93 0.44; H 4.05 7.17 1.20; N 0.54 2.97 0.42; H 0.12 2.66 1.30; N 5.36 5.34 0.45; H 5.22 5.94 1.27; N 3.43 3.36 0.92; H 3.60 3.38 1.93; N -1.37 4.55 0.47; H -1.21 3.92 1.25; N 6.11 2.78 0.91; H 6.17 2.26 1.79; N 1.54 0.29 0.42; H 1.03 0.93 1.04; N 1.95 9.17 1.69; H 1.60 9.16 2.65; N 6.79 7.38 0.48; H 6.88 6.86 1.36; N -2.06 7.08 0.87; H -2.09 7.59 1.76; N 11.01 0.40 1.32; H 10.45 -0.27 1.88; N -0.72 9.46 0.45; H 0.02 9.41 1.17; N 5.04 9.63 1.24; H 4.28 9.28 1.84; N 7.97 4.95 1.71; H 7.98 4.92 2.73; N -1.40 10.32 2.90; H -1.93 10.68 3.69; N 7.34 0.41 0.84; H 7.90 0.44 1.70; N 9.15 2.48 0.49; H 9.09 2.97 1.38; N 8.50 9.30 0.93; H 7.88 9.07 1.71; N 4.61 0.34 0.56; H 3.95 0.26 1.36"}}, {"copies": 21, "per_nm²": 15.5, "mean_of_all_copies_eV": {"rev-vdW-DF2": -0.15, "r²SCAN+rVV10": -0.14, "optB88-vdW": -0.22, "RPBE": 0.42}, "in_rev-vdW-DF2": {"copies_by_their_bonds": {"N to 2 Mo and 1 Si": 15, "N to 1 Mo and 1 Si": 3, "N to 2 Si": 2, "N to 1 Si": 1}, "bonds_to_the_slab_Å": {"N–Mo": "2.04 to 2.23", "N–Si": "1.64 to 1.78"}, "to_the_nearest_other_copy_Å": "2.52 to 2.96", "mean_bader_charge_e": -1.24, "work_function_eV": 3.81, "largest_move_of_a_slab_atom_Å": 1.41, "the_last_copy_is_bonded": "N to 2 Mo and 1 Si", "the_last_copy's_wavenumbers_cm-1": "403 500 717 796 1057 3351", "structure_Å": "N 0.64 2.83 0.28; H 0.10 2.60 1.13; N 9.17 2.48 0.48; H 9.09 2.96 1.39; N 0.65 6.77 0.86; H 0.20 6.70 1.78; N 7.98 4.94 1.69; H 8.00 4.90 2.71; N -2.06 7.04 0.83; H -2.08 7.53 1.73; N 2.25 4.73 0.94; H 2.32 5.18 1.85; N 11.06 0.42 1.31; H 10.51 -0.24 1.89; N 1.57 0.21 0.32; H 1.16 0.95 0.90; N 6.78 7.36 0.48; H 6.89 6.85 1.37; N 7.39 0.43 0.84; H 7.96 0.47 1.69; N 6.11 2.77 0.89; H 6.10 2.32 1.81; N 3.44 2.26 1.42; H 3.23 1.43 1.99; N -0.72 9.43 0.44; H 0.03 9.39 1.15; N 8.50 9.27 0.94; H 7.89 9.04 1.73; N 5.29 5.33 0.52; H 5.20 5.96 1.33; N 2.01 9.20 1.71; H 1.62 9.21 2.65; N -1.36 10.42 2.85; H -1.88 10.79 3.64; N 4.69 0.21 0.48; H 4.08 0.11 1.31; N 3.45 7.09 0.37; H 4.09 7.26 1.15; N 5.08 9.65 1.22; H 4.32 9.30 1.83; N -1.27 4.51 0.55; H -1.18 3.83 1.30"}}, {"copies": 22, "per_nm²": 16.3, "mean_of_all_copies_eV": {"rev-vdW-DF2": -0.05, "r²SCAN+rVV10": -0.03, "optB88-vdW": -0.11, "RPBE": 0.51}, "in_rev-vdW-DF2": {"copies_by_their_bonds": {"N to 2 Mo and 1 Si": 15, "N to 1 Mo and 1 Si": 4, "N to 1 Si": 2, "N to 2 Si": 1}, "bonds_to_the_slab_Å": {"N–Mo": "2.04 to 2.26", "N–Si": "1.63 to 1.79"}, "to_the_nearest_other_copy_Å": "2.46 to 2.87", "mean_bader_charge_e": -1.22, "work_function_eV": 4.41, "largest_move_of_a_slab_atom_Å": 1.41, "the_last_copy_is_bonded": "N to 2 Mo and 1 Si", "the_last_copy's_wavenumbers_cm-1": "470 510 689 751 824 3418", "structure_Å": "N 0.72 6.77 0.85; H 0.29 6.67 1.78; N 5.10 5.21 1.21; H 4.74 4.71 2.03; N 3.51 7.16 0.38; H 4.17 7.27 1.16; N 0.69 2.83 0.26; H 0.17 2.67 1.14; N 3.37 2.14 1.35; H 3.84 2.53 2.17; N -1.17 4.55 0.41; H -1.01 3.81 1.10; N 1.93 9.22 1.73; H 1.69 9.21 2.72; N 6.51 7.24 0.32; H 6.12 6.60 1.05; N 6.06 2.66 0.83; H 6.08 2.39 1.82; N 1.51 0.17 0.38; H 1.31 0.99 0.97; N -1.86 7.19 0.91; H -1.78 7.82 1.72; N 9.76 4.86 2.85; H 9.35 5.23 3.71; N 4.70 0.19 0.45; H 4.05 0.22 1.25; N -0.74 9.47 0.40; H 0.01 9.44 1.12; N 10.85 0.30 1.33; H 11.47 0.69 2.05; N 8.28 5.53 0.43; H 7.51 5.57 1.12; N 9.18 2.58 0.50; H 9.15 3.09 1.40; N 4.99 9.59 1.13; H 5.49 10.25 1.75; N -1.48 10.08 2.89; H -2.01 10.28 3.74; N 7.43 0.43 0.85; H 7.98 0.50 1.71; N 8.40 9.20 0.96; H 7.80 9.05 1.78; N 2.29 4.75 0.95; H 2.31 5.19 1.87"}}], "denser_layers": "With 23 copies PET-MAD's relaxations left no such layer: two copies came within bonding distance (32 starts). DFT didn't try that count. So the last row is where the search ended, and a real layer may saturate before or after it.", "whether_the_methods_agree_on_further_copies": {"margin_eV": 0.05, "on_each_member's_sign": {"agree": 0, "disagree": 4}, "on_each_pair's_order": {"agree": 3, "disagree": 0, "too_close_to_tell": 3}}, "doubts": ["Some of these results are doubtful; see the notes after them."], "notes_on_the_results": {"doubts": ["With 16, 18, 19, 20, 21, 22 in the cell, atoms of the slab move by up to 1.4 Å, which the listed structures don't show. So those energies include a lifting of atoms or a rebuilding of the face, which wasn't searched for itself. They can lie several eV a cell above the lowest, so no further copy's energy is listed between such a row and the next."]}, "run_times": ["a search for a fragment's layers with the learned potential PET-MAD (120 atoms): 4,311 s on 16 vCPUs (AMD EPYC).", "anneals by molecular dynamics, and relaxations with a learned potential, and not DFT, 10 runs (74 to 116 atoms): 35 to 116 s each on one shared H100.", "relaxations with a learned potential, and not DFT, 10 runs (74 to 116 atoms): 1 to 3 s each on one shared H100.", "rev-vdW-DF2 relaxation of a slab in our DFT code, 39 runs (72 to 116 atoms): 31 to 179 s each on 16 vCPUs (AMD EPYC).", "rev-vdW-DF2 single point on a slab in our DFT code, with a search for lower electronic states, 12 runs (72 to 116 atoms): 19 to 467 s each on 16 vCPUs (AMD EPYC).", "r²SCAN+rVV10 single point on a slab in our DFT code, with a search for lower electronic states, 11 runs (72 to 116 atoms): 95 to 263 s each on 16 vCPUs (AMD EPYC).", "optB88-vdW single point on a slab in our DFT code, with a search for lower electronic states, 11 runs (72 to 116 atoms): 30 to 93 s each on 16 vCPUs (AMD EPYC).", "RPBE single point on a slab in our DFT code, with a search for lower electronic states, 11 runs (72 to 116 atoms): 39 to 77 s each on 16 vCPUs (AMD EPYC).", "rev-vdW-DF2 force constants of an adsorbate by finite differences in our DFT code, 10 runs (74 to 116 atoms): 173 to 284 s each on 16 vCPUs (AMD EPYC)."]}